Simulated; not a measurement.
{"formula": "SrCe2Se2F4", "space_group": "I4/mmm", "property": "refractive index and optical absorption", "method": {"name": "r²SCAN by independent particles, moved to HSE06's gap, without excitons, local fields, phonons or spin–orbit coupling", "program": "dft", "known_error": "We have no test on magnets, and in our tests on 54 other crystals with direct gaps over 1.2 eV, it missed the refractive index measured below the gap by 3% on average."}, "notes": ["Spin–orbit coupling, which is left out, splits a partly filled f shell, and may change the gap and this spectrum markedly.", "The onsets share the error of HSE06's gap. We have no test on such magnets, and in our tests on 44 magnetic insulators of 3d metals HSE06 missed the measured gap by 0.7 eV on average.", "Coordinates of k are in the reciprocal axes of the conventional cell.", "The remaining notes are on the crystal's structure and ground state.", "r²SCAN leaves the 4f electron of trivalent Ce at the Fermi level, which can make an insulator a metal. A partly filled 4f shell has several states in r²SCAN, and a calculation can end in one that is up to 0.1 eV per atom above the lowest.", "Beside the open 4f shell of trivalent Ce, Eu or Yb, the gap in r²SCAN usually opens at the 4f levels, and was 4 to 8 times too narrow in our tests on five oxides.", "r²SCAN can choose the wrong magnetic order, or give one to a crystal that really has none."], "caution": "Some of these results are doubtful; see the notes after them.", "structure": {"cell": {"a": 4.091, "c": 20.175}, "sites": [["Sr", "2a", 0, 0, 0], ["Ce", "4e", 0, 0, 0.3501], ["Se", "4e", 0, 0, 0.1969], ["F", "8g", 0, 0.5, 0.0706]], "relaxed_in": "r²SCAN", "starting_structure": "a calculated one, made by putting other elements into a structure from the Materials Project or the Crystallography Open Database and relaxing it with the learned potential PET-OMat"}, "values": {"refractive_index_at_long_wavelengths": 2.13, "electronic_permittivity": 4.55, "refractive_index_at_589_nm": 2.31, "refractive_index_at_589_nm_by_polarisation": {"across c": 2.41, "along c": 2.08}, "birefringence_at_long_wavelengths": 0.181, "birefringence_at_589_nm": 0.43, "abbe_number": null, "onset_of_direct_absorption_at_1_per_μm_eV": 2.17, "onset_above_band_gap_eV": 0.01, "onset_of_direct_absorption_at_10_per_μm_eV": 3.78, "direct_absorption_at_589_nm_per_μm": 0, "efficiency_of_an_ideal_solar_cell_0.5_μm_thick_by_direct_absorption_percent": 15.8}, "ground_state": {"method": "r²SCAN", "program": "dft", "energy_above_hull_meV_per_atom": 12, "magnetic_order": "antiferromagnetic", "kind_of_order_is_decided_in_this_method": false}, "notes_on_the_results": {"notes": ["Every transition is moved up by 1.41 eV, which makes the least direct gap 2.16 eV, as in HSE06. That is also its band gap.", "The transition across r²SCAN's least direct gap, at the zone-boundary point k = (0, 0, 1), is weak: its Kane energy 2|p|²/m is 0.13 eV, as a mean over polarisations (0.19 across c and 0.00 along c). The first transition at that point whose mean Kane energy is 1 eV or more lies 1.64 eV higher.", "Some polarisation reaches 1 per μm at 2.16 eV, and at 3.42 eV all of them do, a spread of 1.26 eV. By axis, it is first reached at 2.16 eV across c and 3.42 eV along c. In between, the strongest absorption falls back to 0.96 per μm, at 3.28 eV.", "Up to 9 eV, the mean ε₂, smoothed by 0.1 eV, has peaks of 0.68 at 2.3 eV, 3.0 at 4.7 eV and 8.6 at 7.1 eV.", "The mean index doesn't rise from 656 nm to 486, where it is 2.23 and 2.17, so it has no Abbe number.", "Sunlight (AM1.5G) offers 11.3 mA/cm² above the band gap of 2.16 eV, of which a film 500 nm thick on a mirror, with no reflection at its front, absorbs 9.2. With only the radiative loss of a perfect absorber with that gap, a film's efficiency would be 15.8%. That is as uncertain as the absorption near the edge.", "The shift exceeds the gap that it corrects, so the strength of the absorption near the edge is uncertain. Where that absorption is strong, the index is uncertain too, even at long wavelengths. In a magnet one shift for all transitions is crude, and those within an ion's own shell, which colour many such crystals, are missing. r²SCAN misplaces the f levels of Ce, so the transitions from or to them are unreliable.", "The order of its spins splits polarisations that the given structure makes alike, so the spread of the onsets is unsure, and the birefringence may owe something to that order.", "The remaining notes are on the crystal's structure and ground state.", "The magnetic order is undecided, since the lowest states are too close to rank with confidence.", "The gap depends on the order: in r²SCAN and on the same k-points, another state, with a net moment of 2.0 μB per formula unit, has a gap that is 0.10 eV narrower."]}, "run_times": {"this_property": ["HSE06 single point with band energies (9 atoms, 49 k-points, bands at 4 k-points, spin-polarised): 2.2 min on 16 vCPUs (AMD EPYC).", "r²SCAN single point with independent-particle optics, 2 runs (9 atoms, 243 k-points, spin-polarised): 4.2 min (1 k-point for the optics, 42 empty bands) and 18 min (63 empty bands, k·p interpolation between the k-points) on 4 vCPUs (Intel Xeon).", "Together these used 2.1 vCPU-hours."]}}